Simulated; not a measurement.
{"formula": "C12H18Cl4N2", "space_group": "P-1", "property": "relaxed structure and formation energy", "method": {"name": "r²SCAN+rVV10", "program": "dft", "known_error": "On molecular and organic crystals with hydrogen in our tests, none with a Hubbard U, it put 14 formation energies 0.1 eV per atom below their measured enthalpies, and made volumes 5% too small, on average. Its competing phases and elements may have used any of our builds. Put on one zero, their energies agreed within 0.13 meV per atom in nine of ten, but about one magnetic run in fifty ended in another state."}, "notes": ["The hull is built from a list of measured and predicted phases of these elements, in the same method. Most of those were relaxed by a learned potential and then loosely by DFT, which in a few left the potential's cell as it was.", "The formation energy leaves out zero-point energy, which matters with so much hydrogen, and in our tests those of compounds rich in N–H bonds lay 0.06 to 0.19 eV per atom below their measured enthalpies.", "The cohesive energy is relative to free atoms, and not to free molecules.", "An organic compound can lie far above the hull and still keep, since its bonds change only over high barriers.", "The groups are judged by their atoms' distances, and leave out bonds to metals.", "A label such as C1 counts that element's sites, in the structure's order.", "The formation energy is relative to graphite, H₂ molecules, N₂ molecules and Cl₂ molecules.", "Our list of phases has no other structure of this formula, so none was compared.", "In a crystal of molecules, the gap in r²SCAN+rVV10 was typically 35 to 45% narrower than by G₀W₀ in our tests."], "structure": {"cell": {"a": 5.525, "b": 9.182, "c": 15.05, "alpha": 101.17, "beta": 89.37, "gamma": 95.58}, "sites": [["C", "2i", -0.0041, 0.3525, 0.3683], ["C", "2i", 0.0513, 0.4185, 0.2857], ["C", "2i", 0.0731, 0.5516, 0.8605], ["C", "2i", 0.098, 0.7648, 0.4752], ["C", "2i", 0.1066, 0.2009, 0.4735], ["C", "2i", 0.1708, 0.7855, 0.8158], ["C", "2i", 0.1523, 0.2591, 0.3956], ["C", "2i", 0.2103, 0.6147, 0.5802], ["C", "2i", 0.2572, 0.6729, 0.5025], ["C", "2i", 0.2727, 0.5861, 0.9316], ["C", "2i", 0.3739, 0.8274, 0.8851], ["C", "2i", 0.4445, 0.1463, 0.7389], ["H", "2i", -0.0022, 0.1705, 0.1544], ["H", "2i", 0.0469, 0.4311, 0.837], ["H", "2i", 0.0682, 0.5404, 0.3042], ["H", "2i", 0.0986, 0.4116, 0.1084], ["H", "2i", 0.134, 0.8103, 0.4144], ["H", "2i", 0.2171, 0.8385, 0.7581], ["H", "2i", 0.1673, 0.7889, 0.9973], ["H", "2i", 0.2298, 0.1282, 0.4937], ["H", "2i", 0.2296, 0.3863, 0.2587], ["H", "2i", 0.2226, 0.5371, 0.9903], ["H", "2i", 0.3123, 0.2321, 0.3556], ["H", "2i", 0.3337, 0.5424, 0.6012], ["H", "2i", 0.3919, 0.9472, 0.9115], ["H", "2i", 0.3064, 0.1245, 0.788], ["H", "2i", 0.4181, 0.6467, 0.4631], ["H", "2i", 0.4709, 0.7732, 1.0062], ["H", "2i", 0.4418, 0.5448, 0.9037], ["H", "2i", 0.5464, 0.7927, 0.8566], ["N", "2i", 0.1376, 0.6242, 0.7844], ["N", "2i", 0.3203, 0.7506, 0.9626], ["Cl", "2i", 0.179, 0.1965, 0.9429], ["Cl", "2i", 0.2693, 0.8635, 0.2104], ["Cl", "2i", 0.3955, 0.0126, 0.6379], ["Cl", "2i", 0.4179, 0.3288, 0.7205]], "relaxed_in": "r²SCAN+rVV10", "before_relaxation": {"source": "a measured one from the Crystallography Open Database", "space_group": "P-1", "cell": {"a": 5.605, "b": 9.489, "c": 15.303, "alpha": 100.98, "beta": 90.96, "gamma": 93.22}, "sites": [["C", "2i", 0.0004, 0.3496, 0.3705], ["C", "2i", 0.0559, 0.4164, 0.2906], ["C", "2i", 0.0719, 0.5495, 0.8543], ["C", "2i", 0.0992, 0.7686, 0.4797], ["C", "2i", 0.1033, 0.1962, 0.4724], ["C", "2i", 0.1257, 0.7819, 0.8172], ["C", "2i", 0.1514, 0.2552, 0.3976], ["C", "2i", 0.2036, 0.6162, 0.5813], ["C", "2i", 0.2525, 0.6755, 0.5069], ["C", "2i", 0.2675, 0.5855, 0.9256], ["C", "2i", 0.322, 0.8261, 0.8876], ["C", "2i", 0.4555, 0.152, 0.7452], ["H", "2i", 0.0274, 0.194, 0.1572], ["H", "2i", 0.0614, 0.4469, 0.831], ["H", "2i", 0.0634, 0.5203, 0.3085], ["H", "2i", 0.0804, 0.4242, 0.1202], ["H", "2i", 0.1319, 0.8075, 0.4295], ["H", "2i", 0.1514, 0.8341, 0.7692], ["H", "2i", 0.161, 0.768, 0.9873], ["H", "2i", 0.2071, 0.1332, 0.4902], ["H", "2i", 0.2117, 0.3888, 0.2691], ["H", "2i", 0.2311, 0.5353, 0.9738], ["H", "2i", 0.2872, 0.2308, 0.3654], ["H", "2i", 0.3076, 0.5534, 0.599], ["H", "2i", 0.3192, 0.9282, 0.9116], ["H", "2i", 0.348, 0.145, 0.7865], ["H", "2i", 0.3894, 0.6523, 0.4751], ["H", "2i", 0.411, 0.765, 0.9988], ["H", "2i", 0.4181, 0.554, 0.9009], ["H", "2i", 0.4761, 0.8083, 0.8611], ["N", "2i", 0.1223, 0.6273, 0.7821], ["N", "2i", 0.2892, 0.7435, 0.9606], ["Cl", "2i", 0.2066, 0.2102, 0.9491], ["Cl", "2i", 0.2617, 0.8681, 0.2096], ["Cl", "2i", 0.3788, 0.0164, 0.6524], ["Cl", "2i", 0.4435, 0.3224, 0.7163]]}}, "values": {"formation_energy_eV_per_atom": -0.181, "energy_above_hull_meV_per_atom": 198, "cohesive_energy_eV_per_atom": 4.33, "band_gap_eV": 3.69, "gap_is_direct": true, "least_direct_gap_eV": 3.69, "density_g_per_cm3": 1.48, "volume_Å3_per_atom": 10.35, "magnetic_order": "none", "covalent_groups_of_non_metals_per_formula_unit": {"C11H17N2": 1, "CHCl3": 1}, "dimensions_of_bonding": 0, "is_polar": false, "nearest_neighbours_Å": {"H–N": 1.04, "C–H": 1.08, "C–C": 1.39, "C–N": 1.46, "C–Cl": 1.76, "H–Cl": 2.06}, "neighbours": {"C1": "3 C (2 at 1.39 and 1 at 1.50 Å)", "C2, C3, C6, C10 and C11": "2 H at 1.09 to 1.11 Å (107 to 110° apart), 1 N at 1.46 to 1.49 Å and 1 C at 1.50 to 1.51 Å (N–C–C 110 to 113°)", "C4, C5, C7, C8 and C9": "1 H at 1.08 to 1.09 Å and 2 C at 1.39 Å (C–C–C 120 to 121°)", "C12": "1 H at 1.09 Å and 3 Cl (1 at 1.76, 1 at 1.77 and 1 at 1.78 Å)", "H1, H2, H3, H4, H5, H6, H8, H9, H10, H11, H12, H13, H14, H15, H17 and H18": "1 C at 1.08 to 1.11 Å", "H7 and H16": "1 N at 1.04 Å, facing 1 Cl at 2.06 to 2.11 Å (N–H···Cl 163 to 164°)", "N1": "3 C at 1.46 Å", "N2": "2 H at 1.04 Å (110° apart) and 2 C at 1.49 Å (C–N–C 111°)", "Cl1": "2 H at 2.06 and 2.11 Å (134° apart)", "Cl2, Cl3 and Cl4": "1 C at 1.76 to 1.78 Å"}, "lowest_mixture_of_other_formulas": [{"formula": "CH4", "space_group": "I-43m", "share_of_atoms": 0.278, "formation_energy_eV_per_atom": -0.258, "structure_is_from": "the Materials Project"}, {"formula": "C", "share_of_atoms": 0.278}, {"formula": "NH4(HCl)3Cl", "space_group": "R3c", "share_of_atoms": 0.222, "formation_energy_eV_per_atom": -0.674, "structure_is_by_analogy": true}, {"formula": "NH4Cl", "space_group": "P-43m", "share_of_atoms": 0.222, "formation_energy_eV_per_atom": -0.706, "structure_is_from": "the Materials Project"}], "energy_above_that_mixture_meV_per_atom": 198}, "measured": ["Measured at 173 K: a = 5.605 Å, b = 9.489 Å, c = 15.303 Å, α = 100.98°, β = 90.96° and γ = 93.22° (Nema et al., Acta Crystallographica E, 2008; COD 2219120). The relaxed volume is 6.5% smaller. In the measured cell, the relaxed fractional coordinates put every atom but H within 0.30 Å of its measured place, and every H within 0.44 Å. A measured place of H is often rough, above all where it was found with X-rays, which hardly see H and put it too near the atom that it is bonded to."], "notes_on_the_results": {"notes": ["DFT reaches this structure both by itself and after a learned potential has taken the relaxation's first steps. No distortion of lower symmetry was looked for, except any that an order of spins or orbitals brings, so the crystal may be unstable against one.", "Its volume ends 7% smaller than in the measured structure from which it began. The calculation leaves out thermal and zero-point expansion.", "The strongest bonds, judged by their lengths, form separate C₁₁H₁₇N₂ and CHCl₃ groups and single Cl atoms, and the shortest contact between those is H–Cl at 2.06 Å. Between atoms other than H it is N–Cl at 3.08 Å.", "No moments survive from a start with parallel spins.", "The band gap is direct, at the zone-boundary point k = (0.5, 0, 0). Here k is in the reciprocal axes of the conventional cell."]}, "run_times": {"relaxation_and_ground_state": ["The learned potential PET-MAD, first guess at the structure, which DFT may not use (72 atoms): 29 s on 4 vCPUs (Intel Xeon).", "r²SCAN+rVV10 single point, 2 runs (72 atoms, 12 k-points, spin-polarised): 10 to 43 s each on 16 vCPUs.", "r²SCAN+rVV10 relaxation, 4 runs (72 atoms): from 20 s (60 k-points, 2 steps) to 45 s (8 k-points, 10 steps) on 16 vCPUs, summing to 2.1 min.", "r²SCAN+rVV10 single point with band energies, 2 runs (72 atoms, 18 k-points): 12 s (bands at 24 k-points) and 47 s (bands at 61 k-points) on 16 vCPUs.", "Together these used 66 vCPU-minutes."]}}